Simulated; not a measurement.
{"formula": "Ag8P", "space_group": "I4/mmm", "property": "electric field gradients and quadrupole couplings", "method": {"name": "r²SCAN", "program": "dft", "known_error": "In our tests on 74 crystals, 83 quadrupole couplings of various elements lay typically 10% from the measured ones, and within 25% four times in five, though small ones can be far off."}, "caution": "Some of these results are doubtful; see the notes after them.", "structure": {"cell": {"a": 8.674, "c": 4.092}, "sites": [["Ag", "8h", 0.3345, 0.3345, 0], ["Ag", "8i", 0.3322, 0, 0], ["P", "2a", 0, 0, 0]], "relaxed_in": "r²SCAN", "starting_structure": "a calculated one from the Alexandria database"}, "values": {"sites": null}, "ground_state": {"method": "r²SCAN", "program": "dft", "energy_above_hull_meV_per_atom": 95, "magnetic_order": "none"}, "notes_on_the_results": {"notes": ["The gradients are for atoms at rest. Vzz is the tensor's principal value of largest size, in 10²¹ V/m², and η its asymmetry. A site's number counts its element's sites in the structure's order. None is given as a value, since a gradient at Ag didn't settle.", "At Ag1, Vzz = +0.74 at right angles to c and η = 0.40.", "The gradient at Ag2 didn't settle, since its Vzz of about −0.24 changes by 0.10 on a coarser mesh of k-points.", "By Löwdin's projections, Ag1's d orbitals hold 9.87 electrons, and dxy + dx²−y² − (dxz + dyz)/2 − dz² is −0.01, with z along the axis of Vzz. These counts move charge from anions to cations, so they compare only between sites with like neighbours, and to about 0.03 electron. A positive imbalance makes Vzz more positive, but uneven p orbitals, which aren't counted, often outweigh it.", "Vzz at other sites: P −3.89.", "At another element's site that isn't called unsure, a coarser mesh of k-points may change the gradient by up to a quarter, or by 0.04 × 10²¹ V/m² where it is small."]}, "run_times": {"this_property": ["r²SCAN single point with electric field gradients (9 atoms, 2,560 k-points): 9 s on 16 vCPUs (AMD EPYC).", "r²SCAN single point with electric field gradients (9 atoms, 1,296 k-points): 34 s on 4 vCPUs (Intel Xeon).", "r²SCAN single point (9 atoms, 648 k-points): 34 s on 4 vCPUs (Intel Xeon).", "Together these used 6.9 vCPU-minutes."]}}